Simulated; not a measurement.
{"formula": "GaAlN2", "space_group": "Pmc2_1", "property": "thermal expansion", "method": {"name": "the quasi-harmonic approximation to first order (Grüneisen's relation), by finite displacements in r²SCAN", "program": "The DFT code for the forces and stresses, with our own scripts for the phonons and their sums", "known_error": "In our test of r²SCAN on 31 insulators without moments, mostly simple and all bonded in three dimensions, the mean coefficient near 300 K was typically 9% from the measured one, and nine in ten were within 20%, while the seven whose axes were compared, all uniaxial, were typically 1 × 10⁻⁶/K off along an axis and 4 at worst, which a crystal that expands more may exceed."}, "notes": ["The phonons are frozen waves at 6 special wavevectors, in supercells of up to 32 atoms, with the crystal pulled and pushed by up to 0.8%.", "The modes and the stiffness are kept as at 0 K, so above 300 K a real crystal's coefficient usually rises further than these do.", "The full quasi-harmonic approximation, which lets the crystal soften as it swells and here, as a simplification, takes each frequency as a straight line in the strain, tends to overshoot in insulators.", "The listed modes are at the volume of 0 K, and their Grüneisen parameters are for pressure from all sides. A single mode's is less sure than a group's, above all at a low frequency.", "Left out are defects, melting and other changes of phase, and any anharmonicity beyond the modes' shift with strain.", "A mean coefficient is over the directions, and at one temperature unless a range is named. The bulk moduli are Reuss's bound. Those at 0 and 300 K are the static lattice's at those temperatures' volumes, so they have only the softening that comes from swelling. The modes are grouped by frequency, and their Grüneisen parameters are weighted by heat capacity. Those, the thermal pressures and any compliances are at the volume of 0 K with zero-point motion, and the mean coefficient is the thermal pressure over three times the modulus there.", "Wavevectors q are in the reciprocal axes of the conventional cell.", "The remaining notes are on the crystal's structure and ground state.", "The gap in r²SCAN is typically 20 to 30% too narrow, by our tests."], "structure": {"cell": {"a": 3.145, "b": 5.438, "c": 5.093}, "sites": [["Ga", "2a", 0, 0.1683, 0], ["Al", "2b", 0.5, 0.3342, 0.4995], ["N", "2a", 0, 0.1734, 0.385], ["N", "2b", 0.5, 0.3404, 0.8712]], "relaxed_in": "r²SCAN", "starting_structure": "an ordered model of a disordered alloy, made by putting other elements into a structure from the Materials Project or the Crystallography Open Database and relaxing it with the learned potential PET-OMat"}, "values": {"mean_linear_expansion_at_300_K_1e-6_per_K": 3.4, "expansion_by_axis_at_300_K_1e-6_per_K": {"a": 3.4, "b": 3.6, "c": 3.2}, "thermal_pressure_by_axis_at_300_K_MPa_per_K": {"a": 2.1, "b": 2.1, "c": 1.9}, "compliances_at_0_K_per_TPa": {"S11": 3.09, "S22": 3.14, "S33": 2.77, "S12": -0.95, "S13": -0.51, "S23": -0.53}, "mean_linear_expansion_by_temperature_1e-6_per_K": {"100 K": 0.5, "200 K": 2.0, "300 K": 3.4, "400 K": 4.3, "500 K": 4.9, "700 K": 5.4, "1000 K": 5.8, "1300 K": 5.9}, "mean_linear_expansion_from_300_to_1000_K_1e-6_per_K": 5.1, "fully_quasi_harmonic_expansion_at_300_K_1e-6_per_K": 3.5, "mean_gruneisen_parameter_at_300_K": 0.83, "mean_frequency_by_third_of_the_modes_cm-1": {"lowest": 213, "middle": 505, "highest": 697}, "gruneisen_parameter_by_third_of_the_modes": {"lowest": 0.4, "middle": 1.1, "highest": 1.4}, "part_of_mean_expansion_by_third_of_the_modes_1e-6_per_K": {"lowest": 0.7, "middle": 1.5, "highest": 1.2}, "thermal_pressure_at_300_K_MPa_per_K": 2.0, "zero_point_swelling_percent_of_volume": 0.75, "volume_at_300_K_Å3_per_atom": 10.98, "density_at_300_K_g_per_cm3": 4.71, "static_bulk_modulus_GPa": 204, "bulk_modulus_at_0_K_GPa": 199, "bulk_modulus_at_300_K_GPa": 198, "heat_capacity_at_constant_pressure_at_300_K_J_per_K_mol_atoms": 16.4, "specific_heat_at_300_K_J_per_g_K": 0.525, "calculated_wavevectors": [{"at": "q = (0, 1/4, 0)", "percent_of_zone": 12.5, "modes_as_cm-1_and_gruneisen_parameter": [[72, 0.1], [74, -0.1], [131, 1.0], [147, -0.2], [193, 0.46], [210, 0.49], [233, -0.06], [262, 0.17], [326, 0.84], [369, 0.8], [417, 1.05], [454, 1.09], [561, 1.58], [575, 1.38], [582, 1.42], [611, 1.42], [629, 1.46], [661, 1.61], [661, 1.32], [671, 1.58], [704, 1.39], [712, 1.26], [741, 1.13], [836, 1.1]]}, {"at": "q = (0, 1/4, 1/2)", "percent_of_zone": 12.5, "modes_as_cm-1_and_gruneisen_parameter": [[144, 0.1], [144, 0.1], [167, 0.4], [167, 0.4], [210, 0.49], [210, 0.49], [244, 0.1], [244, 0.1], [314, 0.85], [314, 0.85], [435, 1.09], [435, 1.09], [571, 1.51], [571, 1.51], [602, 1.43], [602, 1.43], [646, 1.44], [646, 1.44], [665, 1.59], [665, 1.59], [730, 1.2], [730, 1.2], [780, 1.13], [780, 1.13]]}, {"at": "q = (1/4, 1/4, 0)", "percent_of_zone": 25.0, "modes_as_cm-1_and_gruneisen_parameter": [[128, -0.1], [136, 0.3], [203, 0.3], [211, 0.57], [220, 0.66], [226, 0.71], [316, 0.7], [337, 0.67], [364, 0.64], [378, 0.84], [412, 0.99], [441, 0.98], [570, 1.48], [596, 1.41], [608, 1.51], [628, 1.39], [632, 1.46], [652, 1.35], [668, 1.47], [678, 1.46], [693, 1.42], [709, 1.34], [730, 1.2], [802, 1.15]]}, {"at": "q = (1/4, 1/4, 1/2)", "percent_of_zone": 25.0, "modes_as_cm-1_and_gruneisen_parameter": [[170, 0.14], [170, 0.14], [192, 0.38], [192, 0.38], [213, 0.4], [213, 0.4], [306, 0.45], [306, 0.45], [381, 0.88], [381, 0.88], [437, 1.0], [437, 1.0], [578, 1.49], [578, 1.49], [616, 1.46], [616, 1.46], [647, 1.49], [647, 1.49], [674, 1.48], [674, 1.48], [713, 1.23], [713, 1.23], [765, 1.17], [765, 1.17]]}, {"at": "q = (1/2, 1/4, 0)", "percent_of_zone": 12.5, "modes_as_cm-1_and_gruneisen_parameter": [[177, 0.21], [184, 0.54], [220, 0.24], [226, 0.52], [244, 0.85], [266, 0.54], [300, 0.39], [356, 0.76], [405, 0.57], [430, 0.85], [444, 1.02], [476, 0.81], [572, 1.54], [602, 1.46], [621, 1.45], [631, 1.51], [648, 1.49], [651, 1.48], [668, 1.41], [682, 1.43], [683, 1.37], [711, 1.38], [717, 1.14], [740, 1.24]]}, {"at": "q = (1/2, 1/4, 1/2)", "percent_of_zone": 12.5, "modes_as_cm-1_and_gruneisen_parameter": [[172, 0.12], [172, 0.12], [219, 0.46], [219, 0.46], [220, 0.12], [220, 0.12], [306, 0.23], [306, 0.23], [442, 0.91], [442, 0.91], [482, 1.0], [482, 1.0], [579, 1.5], [579, 1.5], [639, 1.53], [639, 1.53], [641, 1.47], [641, 1.47], [679, 1.45], [679, 1.45], [697, 1.26], [697, 1.26], [726, 1.22], [726, 1.22]]}]}, "ground_state": {"method": "r²SCAN", "program": "dft", "energy_above_hull_meV_per_atom": 3, "magnetic_order": "none"}, "notes_on_the_results": {"notes": ["As a check, another set that samples the zone more coarsely (6 special wavevectors, in supercells of up to 32 atoms) gives a mean coefficient of 3.4 × 10⁻⁶/K and a mean Grüneisen parameter of 0.82. Along an axis the two sets' coefficients differ by up to 0.1 × 10⁻⁶/K. Both sets were chosen by the learned potentials PET-OMAD and PET-MAD, which give 3.7 and 3.5 × 10⁻⁶/K for the mean coefficient, on structures that the potentials relaxed and DFT didn't.", "In the coarser set of wavevectors, the Grüneisen parameters of the groups of modes differ by up to 0.01, and their mean frequencies by up to 1%.", "Modes with a negative Grüneisen parameter cancel under 1% of what the rest adds to the mean coefficient. In the coarser set that share is 1%.", "In DFT the crystal has no imaginary mode at the wavevectors that were calculated for these numbers, near the volume that zero-point motion gives it. It is stable throughout the zone in the learned potentials PET-OMAD, PET-MAD and PET-OMat, on structures that the potentials relaxed and DFT didn't.", "A separate calculation of its harmonic spectrum, by frozen waves, found no imaginary mode at its own wavevectors."]}, "run_times": {"this_property": ["The learned potential PET-OMAD, relaxation, and quasi-harmonic phonons in supercells (8-atom unit cell): 79 s on 4 vCPUs (AMD EPYC).", "The learned potential PET-MAD, relaxation, and quasi-harmonic phonons in supercells (8-atom unit cell): 1.9 min on 4 vCPUs (AMD EPYC).", "The learned potential PET-OMat, relaxation, and quasi-harmonic phonons in supercells (8-atom unit cell): 84 s on 4 vCPUs (AMD EPYC).", "r²SCAN single point, 198 runs: from 8 s (8 atoms, 240 k-points) to 23 s (16 atoms, 56 k-points, 529 eV cutoff) on 4 vCPUs (AMD EPYC), summing to 54 min.", "r²SCAN single point, 384 runs (32 atoms): from 6 s (3×3×3 k-mesh) to 25 s (30 k-points, 525 eV cutoff) on 16 vCPUs (AMD EPYC), summing to 74 min.", "Together these used 24 vCPU-hours."]}}